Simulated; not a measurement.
{"material": "amorphous Ti₀.₇Si₀.₃O₁.₄₅N₀.₃₆ on Si", "family": "amorphous insulators on silicon, germanium and other cubic channels", "design": {"channel": "Si", "host": "Ti", "guest": "Si", "share": 0.3, "nitrogen": 0.2}, "what": "one periodic stack of amorphous Ti₀.₇Si₀.₃O₁.₄₅N₀.₃₆ and Si(001), with two interfaces", "formula": "Ti30N18O75Si101", "method": "A stack is periodic, with two abrupt interfaces on Si(001), and has no native oxide, interlayer, hydrogen or fixed charge. The insulator has just enough extra anions to take the electrons of the faces' cut bonds. The insulator was melted and quenched between the faces by the learned potential PET-MAD, with every mass set to 25 u, under restraints that keep the channel whole, its back bonds free of anions, the anions apart and the film unpolarised. Then r²SCAN relaxed it for up to about eight steps at one k-point, with the channel's inner planes held, and lined up the two sides by the potentials at their atoms. The insulator's edges are medians over 6 cells of the glass alone, which PET-MAD quenched and r²SCAN relaxed. They are from PBE0 with 1/ε∞ of exact exchange, in one snapshot of PET-MAD's zero-point and 300 K vibrations. The channel's edges are HSE06's at r²SCAN's lattice, with the valence edge raised as spin–orbit coupling raises r²SCAN's. The code is our DFT code, but for the channel's lattice and spin–orbit shift and the glass's ε∞, which are VASP's.", "check_against_measurements": {"summary": "This method failed its check, against internal photoemission from one group on 12 channels and photoemission from seven groups on silicon. Between channels, a change in the insulator's conduction edge over the channel's valence edge was 0.68 eV off (root mean square), where 0.5 was allowed and predicting no change gives 0.70. A change of insulator was 0.69 eV off for electrons, against 0.64, and 0.87 for holes, against 0.92. Without silica, both were about twice as far off as predicting no change. Against internal photoemission, the conduction edges of insulators other than silica lay 0.5 eV too low on silicon, on average, and 0.5 eV too high on germanium. Barriers for holes were 0.7 eV too high on average, and Al₂O₃'s and HfO₂'s on silicon 0.9 to 2.3 eV too high. Nine of the alloy channels weren't compared, SiGe among them. The channel's gap, which the barrier for electrons subtracts, is unchecked, as are the density, the permittivity and the bonds.", "properties": {}}, "caveats": ["The potential feels no long-range field, and it sets where the ions near the interface end up, and so the interface's dipole. Melting eight pairs again in r²SCAN moved their mean barriers by up to 0.7 eV, and the standard errors leave that out.", "A stack has a gap if r²SCAN gives it over 0.3 eV at its one k-point. The others are averaged in, and the mean is unsound if they are the majority.", "By our own rule, a cell is partly crystallised if its cations' strongest Bragg peak is over half a perfect crystal's. Glassy ones have 0.15 to 0.4 of it, and some lie between.", "The hybrid's gaps of these glasses can miss those of real films by about 2 eV either way. Silica's is 9.9 eV against a measured 8.9 (Afanas'ev and Stesmans, 2000)."], "against_photoemission": "This very pair wasn't compared. In the check's TiO₂ on Si, the barrier for holes is 1.13 eV above one group's measured value. Nitrogen moves the valence edge, and this design may miss by another amount.", "this_stack": {"electron_barrier_ev": null, "hole_barrier_ev": null, "r2scan_gap_at_one_k_point_ev": 0.03}, "mean_of_all_stacks": {"electron_barrier_ev": null, "hole_barrier_ev": null, "percent_with_a_gap": 40.0}, "partly_crystallised": false, "strongest_bragg_peak_of_the_cations": 0.356, "mean_atom_of_the_channel_faces": {"bonds_to_insulator_anions": 1.938, "bonds_to_insulator_cations": 0.0, "bonds_along_the_face": 0.0, "share_with_under_four_bonds": 0.062}, "largest_force_left_ev_angstrom": 0.089, "quench_ps": 13.8, "structure_from_learned_potential": {"lattice_angstrom": [[10.88, 0.0, 0.0], [0.0, 10.88, 0.0], [0.0, 0.0, 33.068]], "sites_fractional": [["Si", 0.0072, 0.0039, 0.4069], ["Si", 0.283, 0.3014, 0.4168], ["Si", 0.9785, 0.4934, 0.4115], ["Si", 0.2725, 0.7713, 0.4114], ["Si", 0.4762, 0.9838, 0.4129], ["Si", 0.7763, 0.278, 0.4125], ["Si", 0.4919, 0.4908, 0.4035], ["Si", 0.6936, 0.7008, 0.4128], ["Si", 0.1276, 0.3828, 0.3726], ["Si", 0.3709, 0.1352, 0.3745], ["Si", 0.1268, 0.8701, 0.3694], ["Si", 0.3706, 0.6285, 0.3675], ["Si", 0.6292, 0.3682, 0.3677], ["Si", 0.875, 0.1307, 0.3707], ["Si", 0.6158, 0.8693, 0.3727], ["Si", 0.8617, 0.6253, 0.3712], ["Si", 0.0062, 0.2531, 0.3299], ["Si", 0.2519, 0.0054, 0.3305], ["Si", 0.9935, 0.7476, 0.33], ["Si", 0.2465, 0.5012, 0.3286], ["Si", 0.4983, 0.2452, 0.3294], ["Si", 0.7479, 0.996, 0.3314], ["Si", 0.4989, 0.7514, 0.3278], ["Si", 0.749, 0.4987, 0.3278], ["Si", 0.125, 0.125, 0.2879], ["Si", 0.375, 0.375, 0.2879], ["Si", 0.125, 0.625, 0.2879], ["Si", 0.375, 0.875, 0.2879], ["Si", 0.625, 0.125, 0.2879], ["Si", 0.875, 0.375, 0.2879], ["Si", 0.625, 0.625, 0.2879], ["Si", 0.875, 0.875, 0.2879], ["Si", 0.0, 0.0, 0.2468], ["Si", 0.25, 0.25, 0.2468], ["Si", 0.0, 0.5, 0.2468], ["Si", 0.25, 0.75, 0.2468], ["Si", 0.5, 0.0, 0.2468], ["Si", 0.75, 0.25, 0.2468], ["Si", 0.5, 0.5, 0.2468], ["Si", 0.75, 0.75, 0.2468], ["Si", 0.125, 0.375, 0.2056], ["Si", 0.375, 0.125, 0.2056], ["Si", 0.125, 0.875, 0.2056], ["Si", 0.375, 0.625, 0.2056], ["Si", 0.625, 0.375, 0.2056], ["Si", 0.875, 0.125, 0.2056], ["Si", 0.625, 0.875, 0.2056], ["Si", 0.875, 0.625, 0.2056], ["Si", 0.0, 0.25, 0.1645], ["Si", 0.25, 0.0, 0.1645], ["Si", 0.0, 0.75, 0.1645], ["Si", 0.25, 0.5, 0.1645], ["Si", 0.5, 0.25, 0.1645], ["Si", 0.75, 0.0, 0.1645], ["Si", 0.5, 0.75, 0.1645], ["Si", 0.75, 0.5, 0.1645], ["Si", 0.125, 0.125, 0.1234], ["Si", 0.375, 0.375, 0.1234], ["Si", 0.125, 0.625, 0.1234], ["Si", 0.375, 0.875, 0.1234], ["Si", 0.625, 0.125, 0.1234], ["Si", 0.875, 0.375, 0.1234], ["Si", 0.625, 0.625, 0.1234], ["Si", 0.875, 0.875, 0.1234], ["Si", 0.0079, 0.9933, 0.0809], ["Si", 0.2485, 0.2501, 0.0778], ["Si", 0.9939, 0.5047, 0.0811], ["Si", 0.2478, 0.7502, 0.0827], ["Si", 0.4974, 0.0059, 0.0815], ["Si", 0.7525, 0.2518, 0.0824], ["Si", 0.4987, 0.4967, 0.0823], ["Si", 0.7538, 0.7501, 0.0828], ["Si", 0.1132, 0.3812, 0.0388], ["Si", 0.3773, 0.1218, 0.0341], ["Si", 0.1377, 0.8731, 0.0367], ["Si", 0.3665, 0.6193, 0.0433], ["Si", 0.6299, 0.3803, 0.0404], ["Si", 0.8787, 0.1206, 0.0436], ["Si", 0.6284, 0.8769, 0.0446], ["Si", 0.8716, 0.6313, 0.0374], ["Si", 0.9759, 0.257, 0.9997], ["Si", 0.3037, 0.9483, 0.9921], ["Si", 0.0251, 0.7301, 0.9963], ["Si", 0.2263, 0.5222, 0.9974], ["Si", 0.5409, 0.2274, 0.9982], ["Si", 0.7397, 0.0127, 0.0025], ["Si", 0.4939, 0.7531, 0.0082], ["Si", 0.7036, 0.5498, 0.9979], ["O", 0.6307, 0.1476, 0.5349], ["O", 0.9943, 0.4821, 0.6638], ["O", 0.0457, 0.8243, 0.7474], ["O", 0.2969, 0.4641, 0.9578], ["O", 0.5031, 0.6451, 0.5875], ["N", 0.9354, 0.7773, 0.5076], ["Si", 0.4933, 0.5327, 0.8615], ["O", 0.9261, 0.9615, 0.5641], ["O", 0.2832, 0.4052, 0.7172], ["O", 0.8741, 0.1262, 0.8317], ["O", 0.1246, 0.6247, 0.9813], ["Ti", 0.1642, 0.1352, 0.9322], ["O", 0.3655, 0.4159, 0.5969], ["O", 0.0233, 0.8885, 0.8236], ["O", 0.2526, 0.3009, 0.5444], ["O", 0.5839, 0.9536, 0.5829], ["O", 0.16, 0.0166, 0.7707], ["O", 0.4196, 0.4289, 0.8868], ["O", 0.7155, 0.7815, 0.5409], ["Ti", 0.5015, 0.8044, 0.5673], ["O", 0.078, 0.1101, 0.5351], ["Ti", 0.0589, 0.5929, 0.6236], ["O", 0.5929, 0.6509, 0.9894], ["O", 0.5251, 0.3086, 0.7452], ["O", 0.3135, 0.0509, 0.5002], ["N", 0.8985, 0.6551, 0.7145], ["O", 0.1792, 0.4466, 0.889], ["N", 0.662, 0.1406, 0.6193], ["O", 0.8016, 0.596, 0.8727], ["Ti", 0.5044, 0.1473, 0.773], ["Si", 0.8107, 0.1722, 0.7907], ["O", 0.7557, 0.3151, 0.7939], ["Ti", 0.4259, 0.3423, 0.6969], ["O", 0.9465, 0.4107, 0.8383], ["Ti", 0.2921, 0.6366, 0.7951], ["Si", 0.851, 0.8555, 0.9323], ["O", 0.3877, 0.6145, 0.8382], ["Si", 0.5769, 0.1057, 0.5771], ["O", 0.0707, 0.2671, 0.694], ["O", 0.9027, 0.1504, 0.7526], ["Ti", 0.0846, 0.6683, 0.4891], ["Si", 0.3874, 0.8438, 0.6519], ["O", 0.4501, 0.4862, 0.6709], ["N", 0.8369, 0.7137, 0.7979], ["Ti", 0.6616, 0.962, 0.6405], ["O", 0.2086, 0.2456, 0.4569], ["Ti", 0.7727, 0.1919, 0.6578], ["N", 0.7365, 0.2086, 0.4547], ["Ti", 0.2048, 0.464, 0.5655], ["O", 0.7742, 0.8502, 0.6224], ["Ti", 0.0037, 0.9393, 0.5094], ["N", 0.1675, 0.6161, 0.7257], ["Ti", 0.3094, 0.8864, 0.4878], ["O", 0.3731, 0.6999, 0.6668], ["O", 0.051, 0.6494, 0.8493], ["O", 0.4307, 0.8167, 0.5192], ["Ti", 0.1349, 0.4025, 0.7508], ["O", 0.5234, 0.8932, 0.6635], ["O", 0.0944, 0.1951, 0.9758], ["O", 0.5707, 0.6184, 0.8921], ["O", 0.5067, 0.0199, 0.7368], ["O", 0.0565, 0.4366, 0.5938], ["N", 0.4067, 0.8433, 0.98], ["Ti", 0.0568, 0.142, 0.7309], ["O", 0.6334, 0.1105, 0.99], ["Si", 0.7073, 0.6233, 0.9123], ["O", 0.3764, 0.8443, 0.6028], ["Ti", 0.8557, 0.8096, 0.5766], ["Si", 0.2135, 0.1332, 0.801], ["O", 0.0229, 0.9991, 0.4548], ["O", 0.7778, 0.3464, 0.6821], ["O", 0.9576, 0.6864, 0.5937], ["Ti", 0.6306, 0.4269, 0.7746], ["O", 0.8879, 0.8875, 0.8846], ["O", 0.5572, 0.2986, 0.9551], ["Ti", 0.6662, 0.9726, 0.7337], ["N", 0.1483, 0.2458, 0.771], ["O", 0.7437, 0.3348, 0.8852], ["N", 0.3625, 0.8877, 0.4303], ["O", 0.3886, 0.2377, 0.658], ["Ti", 0.0403, 0.0874, 0.5913], ["O", 0.6875, 0.0877, 0.7799], ["Ti", 0.8747, 0.4769, 0.7062], ["O", 0.8803, 0.3828, 0.4206], ["Ti", 0.3238, 0.5841, 0.7096], ["O", 0.0758, 0.7724, 0.6702], ["O", 0.7373, 0.7614, 0.9262], ["N", 0.1577, 0.2111, 0.6129], ["Ti", 0.3292, 0.2485, 0.6047], ["O", 0.1537, 0.8692, 0.5142], ["O", 0.5481, 0.0254, 0.4535], ["Si", 0.7856, 0.8105, 0.4971], ["O", 0.2422, 0.0025, 0.9501], ["Si", 0.1275, 0.9165, 0.6644], ["O", 0.1003, 0.9557, 0.618], ["O", 0.2198, 0.7355, 0.4569], ["Si", 0.0446, 0.7105, 0.716], ["N", 0.367, 0.1436, 0.7997], ["O", 0.1694, 0.5583, 0.5247], ["O", 0.9668, 0.788, 0.9541], ["Ti", 0.2144, 0.1818, 0.5074], ["O", 0.2752, 0.9194, 0.672], ["N", 0.7365, 0.5171, 0.9479], ["Ti", 0.3924, 0.5728, 0.6209], ["O", 0.2803, 0.2499, 0.917], ["O", 0.0162, 0.0869, 0.9079], ["O", 0.2368, 0.7943, 0.7958], ["Si", 0.1181, 0.8776, 0.7859], ["Si", 0.7879, 0.6897, 0.7506], ["O", 0.9237, 0.1892, 0.6238], ["O", 0.188, 0.4908, 0.7991], ["O", 0.8029, 0.9676, 0.9595], ["Ti", 0.6752, 0.0904, 0.4834], ["Ti", 0.0416, 0.3084, 0.6392], ["O", 0.793, 0.9592, 0.4897], ["O", 0.4322, 0.1422, 0.5809], ["O", 0.9674, 0.425, 0.7467], ["N", 0.0218, 0.5732, 0.4524], ["N", 0.8586, 0.2968, 0.9695], ["Ti", 0.7249, 0.3412, 0.9432], ["O", 0.1409, 0.1061, 0.8426], ["O", 0.7007, 0.8071, 0.7374], ["N", 0.3934, 0.4005, 0.4277], ["O", 0.73, 0.7447, 0.4582], ["N", 0.5948, 0.4772, 0.8245], ["Ti", 0.9077, 0.7412, 0.8442], ["Ti", 0.0876, 0.4913, 0.8472], ["Ti", 0.9875, 0.0326, 0.8593], ["O", 0.5916, 0.5937, 0.423], ["O", 0.0635, 0.0147, 0.6939], ["N", 0.2238, 0.5976, 0.6082], ["Ti", 0.7813, 0.4336, 0.8473], ["Si", 0.2987, 0.3962, 0.9142], ["O", 0.4085, 0.6074, 0.7559], ["O", 0.7182, 0.5477, 0.7446], ["N", 0.7364, 0.043, 0.6872]]}, "structure_after_r2scan": {"lattice_angstrom": [[10.88, 0.0, 0.0], [0.0, 10.88, 0.0], [0.0, 0.0, 33.068]], "sites_fractional": [["Si", 0.0099, 0.0056, 0.4076], ["Si", 0.2865, 0.3004, 0.4172], ["Si", 0.9788, 0.4933, 0.4129], ["Si", 0.273, 0.7715, 0.4125], ["Si", 0.4785, 0.9816, 0.4146], ["Si", 0.7802, 0.2779, 0.4125], ["Si", 0.4943, 0.4924, 0.4048], ["Si", 0.6949, 0.7009, 0.4126], ["Si", 0.1284, 0.384, 0.3735], ["Si", 0.375, 0.1342, 0.3753], ["Si", 0.1277, 0.8695, 0.37], ["Si", 0.3704, 0.629, 0.3685], ["Si", 0.6311, 0.3686, 0.3687], ["Si", 0.8771, 0.1316, 0.3705], ["Si", 0.616, 0.8686, 0.3728], ["Si", 0.8623, 0.6243, 0.3715], ["Si", 0.0084, 0.2541, 0.33], ["Si", 0.2531, 0.0063, 0.3309], ["Si", 0.9934, 0.7473, 0.3302], ["Si", 0.2473, 0.5014, 0.3291], ["Si", 0.4999, 0.2465, 0.3299], ["Si", 0.7487, 0.9958, 0.3315], ["Si", 0.4984, 0.7504, 0.3282], ["Si", 0.7488, 0.4985, 0.328], ["Si", 0.125, 0.125, 0.2879], ["Si", 0.375, 0.375, 0.2879], ["Si", 0.125, 0.625, 0.2879], ["Si", 0.375, 0.875, 0.2879], ["Si", 0.625, 0.125, 0.2879], ["Si", 0.875, 0.375, 0.2879], ["Si", 0.625, 0.625, 0.2879], ["Si", 0.875, 0.875, 0.2879], ["Si", 0.0, 0.0, 0.2468], ["Si", 0.25, 0.25, 0.2468], ["Si", 0.0, 0.5, 0.2468], ["Si", 0.25, 0.75, 0.2468], ["Si", 0.5, 0.0, 0.2468], ["Si", 0.75, 0.25, 0.2468], ["Si", 0.5, 0.5, 0.2468], ["Si", 0.75, 0.75, 0.2468], ["Si", 0.125, 0.375, 0.2056], ["Si", 0.375, 0.125, 0.2056], ["Si", 0.125, 0.875, 0.2056], ["Si", 0.375, 0.625, 0.2056], ["Si", 0.625, 0.375, 0.2056], ["Si", 0.875, 0.125, 0.2056], ["Si", 0.625, 0.875, 0.2056], ["Si", 0.875, 0.625, 0.2056], ["Si", 0.0, 0.25, 0.1645], ["Si", 0.25, 0.0, 0.1645], ["Si", 0.0, 0.75, 0.1645], ["Si", 0.25, 0.5, 0.1645], ["Si", 0.5, 0.25, 0.1645], ["Si", 0.75, 0.0, 0.1645], ["Si", 0.5, 0.75, 0.1645], ["Si", 0.75, 0.5, 0.1645], ["Si", 0.125, 0.125, 0.1234], ["Si", 0.375, 0.375, 0.1234], ["Si", 0.125, 0.625, 0.1234], ["Si", 0.375, 0.875, 0.1234], ["Si", 0.625, 0.125, 0.1234], ["Si", 0.875, 0.375, 0.1234], ["Si", 0.625, 0.625, 0.1234], ["Si", 0.875, 0.875, 0.1234], ["Si", 0.0079, 0.9926, 0.0816], ["Si", 0.2486, 0.2496, 0.0783], ["Si", 0.9958, 0.503, 0.0812], ["Si", 0.2488, 0.7483, 0.0827], ["Si", 0.4982, 0.005, 0.0818], ["Si", 0.7535, 0.2499, 0.0823], ["Si", 0.5004, 0.4945, 0.0825], ["Si", 0.7556, 0.7479, 0.0833], ["Si", 0.1147, 0.3789, 0.0386], ["Si", 0.3781, 0.1231, 0.0349], ["Si", 0.1351, 0.8715, 0.0376], ["Si", 0.3659, 0.6138, 0.0437], ["Si", 0.6312, 0.3786, 0.0403], ["Si", 0.8785, 0.1165, 0.0435], ["Si", 0.6306, 0.8754, 0.046], ["Si", 0.872, 0.6283, 0.0377], ["Si", 0.9744, 0.2547, 0.001], ["Si", 0.3002, 0.9504, 0.9952], ["Si", 0.025, 0.7276, 0.9975], ["Si", 0.2271, 0.5187, 0.9971], ["Si", 0.5439, 0.2238, 0.9991], ["Si", 0.7401, 0.0068, 0.0024], ["Si", 0.4957, 0.7502, 0.0106], ["Si", 0.7049, 0.5474, 0.9981], ["O", 0.6432, 0.1533, 0.5342], ["O", 0.0129, 0.476, 0.6658], ["O", 0.0516, 0.8173, 0.7474], ["O", 0.2944, 0.4622, 0.9566], ["O", 0.5241, 0.6362, 0.5838], ["N", 0.9377, 0.7733, 0.5103], ["Si", 0.4982, 0.5207, 0.8591], ["O", 0.9407, 0.9514, 0.5661], ["O", 0.2966, 0.3989, 0.7135], ["O", 0.8715, 0.1086, 0.829], ["O", 0.1259, 0.6233, 0.9829], ["Ti", 0.1622, 0.1311, 0.9324], ["O", 0.3792, 0.4105, 0.5949], ["O", 0.0318, 0.878, 0.8238], ["O", 0.259, 0.2944, 0.5445], ["O", 0.6028, 0.9525, 0.5804], ["O", 0.172, 0.0049, 0.7714], ["O", 0.4243, 0.4216, 0.8868], ["O", 0.716, 0.7762, 0.54], ["Ti", 0.5286, 0.795, 0.5641], ["O", 0.0837, 0.1064, 0.5351], ["Ti", 0.0745, 0.588, 0.6243], ["O", 0.5952, 0.6505, 0.9915], ["O", 0.5321, 0.3023, 0.744], ["O", 0.317, 0.0467, 0.5012], ["N", 0.9087, 0.6487, 0.7142], ["O", 0.1838, 0.4428, 0.8858], ["N", 0.6753, 0.137, 0.6182], ["O", 0.808, 0.5829, 0.8722], ["Ti", 0.511, 0.1372, 0.7718], ["Si", 0.8116, 0.1538, 0.7868], ["O", 0.7597, 0.2996, 0.7918], ["Ti", 0.4399, 0.3342, 0.6935], ["O", 0.9527, 0.3939, 0.8373], ["Ti", 0.297, 0.6219, 0.7913], ["Si", 0.8522, 0.8484, 0.9316], ["O", 0.3935, 0.5992, 0.8348], ["Si", 0.591, 0.1037, 0.5758], ["O", 0.086, 0.2651, 0.6962], ["O", 0.9131, 0.1395, 0.751], ["Ti", 0.088, 0.6665, 0.4906], ["Si", 0.415, 0.836, 0.6536], ["O", 0.4686, 0.4766, 0.6684], ["N", 0.8423, 0.7048, 0.7972], ["Ti", 0.6795, 0.9571, 0.6367], ["O", 0.2107, 0.2428, 0.4566], ["Ti", 0.7858, 0.1842, 0.6573], ["N", 0.7404, 0.206, 0.4545], ["Ti", 0.2181, 0.4645, 0.5667], ["O", 0.7832, 0.8363, 0.62], ["Ti", 0.0078, 0.9404, 0.5102], ["N", 0.1813, 0.6143, 0.7247], ["Ti", 0.3137, 0.8818, 0.4891], ["O", 0.4044, 0.6918, 0.6677], ["O", 0.0541, 0.6364, 0.8462], ["O", 0.4381, 0.8123, 0.5199], ["Ti", 0.1436, 0.3824, 0.7448], ["O", 0.548, 0.8923, 0.6696], ["O", 0.0897, 0.1931, 0.9754], ["O", 0.576, 0.6082, 0.8893], ["O", 0.4948, 0.0247, 0.7335], ["O", 0.0723, 0.4287, 0.5956], ["N", 0.4049, 0.8446, 0.9853], ["Ti", 0.0688, 0.1305, 0.7306], ["O", 0.6308, 0.1025, 0.9918], ["Si", 0.7112, 0.6139, 0.9105], ["O", 0.415, 0.8368, 0.6051], ["Ti", 0.8714, 0.7984, 0.5746], ["Si", 0.2265, 0.1222, 0.8009], ["O", 0.027, 0.0022, 0.4555], ["O", 0.7936, 0.3385, 0.6823], ["O", 0.9736, 0.6801, 0.593], ["Ti", 0.64, 0.4147, 0.7727], ["O", 0.8952, 0.8788, 0.8846], ["O", 0.5598, 0.292, 0.9554], ["Ti", 0.6489, 0.9526, 0.723], ["N", 0.1624, 0.233, 0.7696], ["O", 0.7489, 0.3284, 0.8851], ["N", 0.3652, 0.8853, 0.432], ["O", 0.4037, 0.2303, 0.6553], ["Ti", 0.0572, 0.0814, 0.5923], ["O", 0.6889, 0.0736, 0.7739], ["Ti", 0.8881, 0.4693, 0.7059], ["O", 0.8806, 0.3843, 0.4236], ["Ti", 0.3336, 0.5765, 0.7065], ["O", 0.0888, 0.7678, 0.6698], ["O", 0.74, 0.7526, 0.9246], ["N", 0.1735, 0.2047, 0.6147], ["Ti", 0.3409, 0.2425, 0.601], ["O", 0.1555, 0.866, 0.5145], ["O", 0.552, 0.0224, 0.4551], ["Si", 0.7895, 0.8088, 0.4972], ["O", 0.2394, 0.0001, 0.9524], ["Si", 0.1494, 0.9082, 0.6632], ["O", 0.1242, 0.9475, 0.6169], ["O", 0.2224, 0.7334, 0.458], ["Si", 0.0545, 0.7057, 0.7151], ["N", 0.3798, 0.1331, 0.8027], ["O", 0.1736, 0.5599, 0.5265], ["O", 0.966, 0.7839, 0.9555], ["Ti", 0.2186, 0.1786, 0.507], ["O", 0.2964, 0.9052, 0.6723], ["N", 0.7344, 0.5128, 0.9483], ["Ti", 0.4131, 0.5671, 0.6183], ["O", 0.2775, 0.2468, 0.9174], ["O", 0.0176, 0.0823, 0.9064], ["O", 0.2423, 0.7797, 0.7956], ["Si", 0.1264, 0.8671, 0.7857], ["Si", 0.795, 0.6821, 0.749], ["O", 0.9393, 0.1771, 0.6254], ["O", 0.1936, 0.4791, 0.7953], ["O", 0.7997, 0.9593, 0.9592], ["Ti", 0.6815, 0.0889, 0.4835], ["Ti", 0.0547, 0.3021, 0.6394], ["O", 0.8017, 0.9582, 0.4918], ["O", 0.4448, 0.1336, 0.5794], ["O", 0.9772, 0.4178, 0.7473], ["N", 0.0254, 0.5717, 0.454], ["N", 0.8522, 0.2942, 0.9725], ["Ti", 0.7252, 0.3368, 0.9424], ["O", 0.1441, 0.0987, 0.8412], ["O", 0.7039, 0.7961, 0.7359], ["N", 0.3958, 0.4007, 0.4288], ["O", 0.7366, 0.7473, 0.4573], ["N", 0.6028, 0.4631, 0.823], ["Ti", 0.9146, 0.7326, 0.8427], ["Ti", 0.0934, 0.4789, 0.8426], ["Ti", 0.9923, 0.0264, 0.8574], ["O", 0.5932, 0.5949, 0.4245], ["O", 0.0865, 0.0074, 0.6927], ["N", 0.2418, 0.5939, 0.6117], ["Ti", 0.7896, 0.4223, 0.846], ["Si", 0.2997, 0.3925, 0.9128], ["O", 0.4172, 0.5937, 0.7532], ["O", 0.7285, 0.5383, 0.7445], ["N", 0.7496, 0.0346, 0.6853]]}, "definitions": "The barrier for holes is the channel's valence edge less the insulator's, and that for electrons is the insulator's conduction edge less the channel's. By our own rule, the glass's valence edge passes over one filled level for every 20 anions, which in oxides usually puts it 0.2 to 0.7 eV under the highest, and with nitrogen can put it further. Its conduction edge passes over up to as many empty levels that are spread over fewer than ten atoms.", "notes_on_the_results": {"why_null": "Most of this design's stacks have no gap, so charge can cross their interfaces and pin the line-up. The mean barriers are left null, as are those of each stack with no gap."}, "run_times": ["r²SCAN and HSE06 on the channel's crystal in our DFT code (8 atoms): 26 s on 16 vCPUs (Intel Xeon).", "melt, quench and vibrations of the glass with PET-MAD, 6 runs (113 atoms): 839 to 3,298 s each on 4 vCPUs (AMD EPYC, Intel Xeon).", "r²SCAN relaxation of the glass in our DFT code, 6 runs (113 atoms): 209 to 573 s each on 16 vCPUs (AMD EPYC).", "levels of the glass in our DFT code, once with HSE06 and twice with dielectric-dependent PBE0, 6 runs (113 atoms): 339 to 534 s each on 16 vCPUs (AMD EPYC, Intel Xeon).", "melt and quench of the insulator on the channel with PET-MAD, 10 runs (224 atoms): 439 to 985 s each on 16 vCPUs (AMD EPYC, Intel Xeon).", "r²SCAN relaxation of the stack in our DFT code, 10 runs (224 atoms): 109 to 257 s each on 16 vCPUs (AMD EPYC, Intel Xeon)."]}